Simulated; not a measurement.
{"formula": "Rb2ZrS4", "space_group": "Pbca", "property": "spin–orbit splittings at the band edges", "method": {"name": "r²SCAN with spin–orbit coupling", "program": "dft", "known_error": "In our tests on 11 semiconductors with no atom heavier than tellurium, r²SCAN's split-off energies were typically 5% under the measured ones (in Carrier and Wei, arXiv:cond-mat/0403409), while its gaps are usually too narrow, and its spin splittings have had only one test against measurement (Sakano et al., arXiv:1205.3005)."}, "notes": ["The bands, and so the gap, were made self-consistent with spin–orbit coupling, with no atom moved.", "The crystal has an inversion, which with time reversal keeps every level twofold, so no band's spins are split.", "The remaining notes are on the crystal's structure and ground state.", "The gap in r²SCAN+rVV10 is typically 20 to 30% too narrow, by our tests."], "structure": {"cell": {"a": 6.737, "b": 23.548, "c": 9.763}, "sites": [["Rb", "8c", 0.0445, 0.1983, 0.0658], ["Rb", "8c", 0.1923, 0.5348, 0.3562], ["Zr", "8c", 0.038, 0.1315, 0.6722], ["S", "8c", 0.0489, 0.159, 0.4141], ["S", "8c", 0.1295, 0.5878, 0.0416], ["S", "8c", 0.1485, 0.5676, 0.669], ["S", "8c", 0.2221, 0.7041, 0.765]], "relaxed_in": "r²SCAN+rVV10", "starting_structure": "a calculated one from the Materials Project"}, "values": {"r²SCAN_gap_without_the_coupling_eV": 2.26, "r²SCAN_gap_with_the_coupling_eV": 2.26, "valence_top_at": "Γ", "conduction_bottom_at": "Γ", "valence_spin_splitting_meV": 0, "valence_spin_splitting_coefficient_α_eV_Å": 0, "conduction_spin_splitting_meV": 0, "conduction_spin_splitting_coefficient_α_eV_Å": 0}, "ground_state": {"method": "r²SCAN+rVV10", "program": "dft", "energy_above_hull_meV_per_atom": 0, "magnetic_order": "none"}, "notes_on_the_results": {"notes": ["Without the coupling, neither edge is a threefold level that lies clear of the other bands, so no split-off energy is given."]}, "run_times": {"this_property": ["r²SCAN single point, 2 runs (56 atoms): 10 s (8 k-points) and 26 s (24 k-points) on 16 vCPUs (AMD EPYC).", "r²SCAN single point with band energies, 3 runs (56 atoms, 8 k-points): from 18 s (bands at 6 k-points) to 47 s (bands at 39 k-points) on 16 vCPUs (AMD EPYC), summing to 1.7 min.", "r²SCAN+SOC single point with band energies (56 atoms, 8 k-points, with a search for the band edges over many further k-points): 73 s on 16 vCPUs (AMD EPYC).", "Together these used 56 vCPU-minutes."]}}